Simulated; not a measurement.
{"material": "amorphous SiO₂/largely crystalline HfO₂ with an oxide layer of 75% Sc and 25% Mo", "family": "dipole layers between amorphous silica and largely crystalline hafnia", "design": {"dopant": "Sc", "codopant": "Mo", "share": 25}, "added_cations_1e14_per_cm2": {"Mo": 1.81, "Sc": 5.44}, "method": "Learned potentials made this structure. NEP89 quenched the two films, and PET-MAD relaxed them, and then, with every mass set to 25 u, melted the middle of the stack at 5000 K, held it at 3200 K for 4.5 ps, cooled it to 1400 K in 9 ps and then to 100 K, and relaxed it. r²SCAN at 500 eV (PAW, Γ point, dipole correction) then relaxed it for up to 12 steps, towards 0.12 eV/Å. Atoms tagged 0 stayed where the potentials put them, and those tagged 2 moved as one body. The undoped stacks' and crystalline oxides' values were calculated beforehand in the DFT code, with the same PAW files. A threshold shift is the vacuum step of a blank, which is the same stack with a layer of HfO₂, less this stack's.", "check_against_measurements": "This method missed its check: for six elements, differences between mean shifts were 0.32 V off, where 0.25 was allowed and predicting no change gives 0.44. That supports a large change's direction, and not its size. The other quantities are unchecked. No measured shift was compared for Mo. Measured with Sc alone, in other stacks: −0.05 V for a whole film of its oxide, with fixed charge taken out (Adachi et al., ECS Transactions 11(4), 157, 2007).", "limits": "There is no silicon channel, gate metal or fixed charge, and the layer was put at the interface by hand. The potentials have no explicit long-range electrostatics. PET-MAD's energies favour large dipoles more than r²SCAN's do, so it probably exaggerates differences between layers. The slab's free faces can set its gap. The melt's height is fixed by an assumed volume for each oxide, which the added thickness mostly repeats.", "note": "This is one small glass. Its step scatters from glass to glass by 0.6 to 1.2 V, depending on the layer, so only the mean of many is a prediction. A state's shares are as the DFT code divides it among the atoms, and another division would give other shares.", "zero_of_the_shifts": "The blank only adds HfO₂ to HfO₂, which should shift nothing, yet its vacuum step lies 0.26 ± 0.05 V from that of the stack with no layer, for an unknown cause. So the zero of these shifts is unsure by about that much, and those from the blank were mostly more negative than the measured ones. This layer's mean shift is negative from the blank and positive from the stack with no layer, so the calculation doesn't show which way it moves a threshold.", "threshold_shift_of_all_cells_V": {"mean": -0.052, "standard_error": 0.078, "cells": 125, "mean_from_the_stack_with_no_layer": 0.204}, "r2SCAN": {"vacuum_step_hafnia_less_silica_eV": -1.278, "slab_gap_eV": 2.397, "highest_filled_state_shares": {"O": 0.95, "Si": 0.0, "Hf": 0.04, "Mo": 0.0, "Sc": 0.01}, "lowest_empty_state_shares": {"O": 0.38, "Si": 0.0, "Hf": 0.03, "Mo": 0.56, "Sc": 0.03}, "threshold_shift_V": 0.262, "largest_force_left_eV_per_angstrom": 0.062, "dopants": {"Mo": {"effective_coordination_number": 3.9, "oxygen_bond_angstrom": 1.772, "share_of_its_oxygens_on_Si": 0.0, "share_of_its_oxygens_on_Hf": 0.5}, "Sc": {"effective_coordination_number": 4.88, "oxygen_bond_angstrom": 2.081, "share_of_its_oxygens_on_Si": 0.14, "share_of_its_oxygens_on_Hf": 0.59}}, "Si_O_Si_bridges": 46, "oxygens_on_one_Si": 4, "O_O_bonds": 0}, "structure_from_the_learned_potentials": {"cell_angstrom": [10.5, 10.5, 29.0], "elements": "O Si O O O Si Si Si Si O O Si O O O O Si O O O O O O Si O Si O O O O O Si O O O O Si O O Si O O Si O Si Si O O O Si Si Si Si O Si Si O Si O O O Si Si O O O O O O O O O O Hf O O O Hf Hf Hf O O O Hf O O O O Hf Hf Hf Hf O Hf Hf O O O O O Hf Hf O O O Hf Hf Hf O O O O O O O Hf O O O O O O O Hf O O Hf Hf Hf O O Hf O O O O Hf O O O O O O Hf Mo O Sc O O Sc O O Sc O O Sc O O Sc Mo O Sc O O O O O", "tags": "10011101111111000001100011010111011110101011100001010001110100000111000122221112212121111111212211222121222122221112111221121212211122112211221211111111111111111111111", "positions_angstrom": [[4.722, 9.862, 11.84], [4.524, 10.298, 5.712], [1.972, 4.996, 6.258], [3.225, 10.392, 9.76], [2.176, 4.586, 10.81], [4.288, 2.61, 11.82], [3.104, 3.962, 6.828], [9.284, 7.034, 12.133], [5.843, 9.064, 10.998], [1.035, 8.461, 10.071], [8.297, 7.846, 13.139], [0.739, 8.862, 11.606], [3.189, 1.424, 11.952], [7.449, 3.313, 10.531], [4.598, 0.019, 7.35], [3.506, 0.895, 5.049], [0.924, 6.164, 6.723], [7.426, 4.479, 6.105], [9.435, 8.549, 8.422], [0.61, 1.212, 14.01], [7.315, 9.601, 11.255], [1.912, 10.171, 6.653], [0.801, 6.593, 8.292], [9.848, 1.529, 6.056], [0.323, 7.539, 12.461], [5.845, 6.074, 11.15], [3.828, 8.836, 5.488], [8.337, 1.339, 12.018], [4.62, 3.964, 6.161], [6.204, 9.584, 15.581], [4.461, 5.693, 10.437], [10.412, 7.57, 9.279], [3.237, 8.404, 8.006], [5.778, 2.106, 12.177], [2.45, 6.04, 13.104], [1.121, 3.767, 13.173], [3.296, 10.439, 11.383], [7.57, 10.186, 7.305], [7.774, 3.416, 13.296], [2.565, 8.672, 6.532], [9.981, 9.873, 11.71], [9.697, 3.078, 6.463], [7.317, 2.576, 11.978], [5.769, 7.595, 11.589], [2.316, 4.575, 12.468], [2.15, 1.126, 5.932], [9.974, 0.565, 7.369], [9.91, 5.659, 6.339], [6.497, 2.114, 6.692], [3.522, 4.491, 9.888], [7.138, 0.727, 6.122], [8.618, 0.028, 11.155], [8.919, 4.444, 6.811], [8.658, 4.427, 8.429], [4.135, 9.626, 8.635], [7.331, 4.423, 9.353], [5.456, 9.11, 9.42], [7.656, 5.038, 13.312], [6.092, 4.233, 8.307], [2.066, 9.641, 12.164], [2.488, 2.455, 6.828], [8.942, 10.105, 8.187], [6.124, 3.7, 6.764], [1.508, 7.546, 6.049], [8.492, 1.073, 5.277], [7.03, 5.834, 10.073], [8.79, 0.368, 9.594], [9.4, 7.064, 10.468], [3.309, 4.565, 8.293], [6.03, 0.002, 5.176], [0.724, 1.404, 5.199], [4.276, 3.093, 10.264], [3.728, 2.726, 22.133], [5.478, 3.842, 22.415], [0.232, 5.252, 21.933], [5.472, 5.213, 23.884], [3.543, 3.885, 18.271], [7.094, 0.418, 19.833], [7.36, 5.312, 19.792], [7.231, 1.259, 23.524], [7.229, 0.002, 21.942], [6.251, 5.309, 12.522], [1.977, 10.463, 23.896], [9.098, 2.788, 18.46], [7.226, 7.976, 22.125], [5.498, 9.539, 20.324], [2.032, 9.246, 20.216], [0.164, 5.257, 15.304], [2.228, 8.061, 18.52], [3.795, 0.148, 19.717], [0.27, 5.248, 19.871], [1.935, 2.569, 18.18], [3.717, 5.253, 21.933], [10.37, 8.772, 16.407], [8.982, 3.841, 22.418], [8.975, 5.216, 23.885], [1.967, 1.244, 19.834], [5.517, 4.435, 20.141], [8.984, 10.463, 23.894], [5.479, 10.464, 23.898], [5.476, 9.094, 22.425], [3.591, 5.138, 19.793], [3.725, 0.002, 21.941], [3.613, 1.311, 17.847], [0.231, 2.726, 22.135], [3.722, 6.504, 23.518], [1.979, 3.843, 22.421], [0.178, 0.174, 19.782], [0.23, 0.004, 21.937], [0.225, 7.978, 22.128], [5.482, 2.406, 23.944], [1.971, 7.656, 23.948], [9.025, 3.99, 20.295], [0.945, 8.685, 14.535], [8.003, 4.584, 18.046], [3.73, 1.257, 23.524], [1.469, 7.484, 16.736], [8.848, 9.737, 15.535], [3.971, 6.598, 18.309], [1.981, 2.406, 23.951], [5.476, 7.654, 23.946], [5.762, 7.105, 16.0], [5.651, 1.478, 16.283], [7.224, 6.506, 23.514], [0.107, 1.447, 18.135], [7.221, 5.252, 21.929], [8.339, 8.094, 18.777], [8.977, 9.094, 22.421], [0.231, 1.255, 23.525], [7.443, 9.823, 18.123], [9.23, 3.101, 16.165], [0.412, 3.212, 14.958], [7.233, 2.727, 22.13], [8.972, 7.656, 23.945], [9.25, 6.532, 19.706], [1.976, 3.978, 20.322], [1.974, 9.094, 22.421], [3.724, 7.977, 22.134], [5.632, 4.45, 16.821], [1.893, 6.472, 19.714], [1.975, 5.214, 23.895], [8.98, 2.407, 23.951], [8.871, 9.307, 20.314], [0.225, 6.508, 23.518], [1.609, 10.406, 14.611], [5.359, 1.512, 19.736], [7.421, 0.486, 16.406], [8.856, 7.398, 16.787], [3.746, 3.79, 12.761], [1.615, 6.524, 14.765], [8.977, 5.48, 12.457], [0.122, 9.043, 18.39], [8.863, 5.144, 16.305], [7.33, 1.874, 18.133], [7.683, 5.684, 14.789], [4.482, 10.432, 16.352], [6.747, 7.019, 19.082], [3.363, 0.072, 14.616], [7.505, 8.121, 15.001], [4.71, 5.926, 16.71], [8.981, 1.34, 20.027], [5.273, 2.586, 17.92], [0.329, 4.086, 18.266], [3.342, 5.742, 15.644], [1.261, 10.437, 16.331], [1.796, 2.751, 16.178], [3.698, 9.33, 18.055]]}, "structure_after_r2SCAN": {"cell_angstrom": [10.5, 10.5, 29.0], "elements": "O Si O O O Si Si Si Si O O Si O O O O Si O O O O O O Si O Si O O O O O Si O O O O Si O O Si O O Si O Si Si O O O Si Si Si Si O Si Si O Si O O O Si Si O O O O O O O O O O Hf O O O Hf Hf Hf O O O Hf O O O O Hf Hf Hf Hf O Hf Hf O O O O O Hf Hf O O O Hf Hf Hf O O O O O O O Hf O O O O O O O Hf O O Hf Hf Hf O O Hf O O O O Hf O O O O O O Hf Mo O Sc O O Sc O O Sc O O Sc O O Sc Mo O Sc O O O O O", "tags": "10011101111111000001100011010111011110101011100001010001110100000111000122221112212121111111212211222121222122221112111221121212211122112211221211111111111111111111111", "positions_angstrom": [[4.748, 9.855, 11.81], [4.524, 10.298, 5.712], [1.972, 4.996, 6.258], [3.229, 10.408, 9.747], [2.249, 4.548, 10.796], [4.36, 2.564, 11.774], [3.104, 3.962, 6.828], [9.386, 6.941, 12.071], [5.863, 9.042, 10.98], [1.047, 8.491, 10.033], [8.381, 7.737, 13.061], [0.774, 8.84, 11.583], [3.23, 1.413, 11.959], [7.458, 3.287, 10.513], [4.598, 0.019, 7.35], [3.506, 0.895, 5.049], [0.924, 6.164, 6.723], [7.426, 4.479, 6.105], [9.435, 8.549, 8.422], [0.918, 1.084, 14.016], [7.342, 9.564, 11.241], [1.912, 10.171, 6.653], [0.801, 6.593, 8.292], [9.848, 1.529, 6.056], [0.406, 7.484, 12.384], [5.906, 6.054, 11.176], [3.828, 8.836, 5.488], [8.394, 1.309, 12.004], [4.62, 3.964, 6.161], [6.536, 9.389, 15.599], [4.55, 5.604, 10.449], [10.432, 7.581, 9.257], [3.237, 8.404, 8.006], [5.835, 2.022, 12.127], [2.634, 6.047, 13.038], [1.332, 3.742, 13.198], [3.326, 10.438, 11.364], [7.57, 10.186, 7.305], [7.798, 3.373, 13.268], [2.565, 8.672, 6.532], [10.009, 9.835, 11.719], [9.697, 3.078, 6.463], [7.36, 2.532, 11.953], [5.755, 7.579, 11.569], [2.47, 4.572, 12.435], [2.15, 1.126, 5.932], [9.974, 0.565, 7.369], [9.91, 5.659, 6.339], [6.497, 2.114, 6.692], [3.585, 4.44, 9.87], [7.138, 0.727, 6.122], [8.65, -0.014, 11.153], [8.919, 4.444, 6.811], [8.658, 4.427, 8.429], [4.135, 9.626, 8.635], [7.337, 4.414, 9.352], [5.461, 9.103, 9.405], [7.792, 4.991, 13.275], [6.092, 4.233, 8.307], [2.109, 9.621, 12.144], [2.488, 2.455, 6.828], [8.942, 10.105, 8.187], [6.124, 3.7, 6.764], [1.508, 7.546, 6.049], [8.492, 1.073, 5.277], [7.082, 5.824, 10.087], [8.811, 0.351, 9.599], [9.448, 7.01, 10.42], [3.309, 4.565, 8.293], [6.03, 0.002, 5.176], [0.724, 1.404, 5.199], [4.311, 3.014, 10.207], [4.207, 2.568, 22.061], [5.957, 3.685, 22.342], [0.71, 5.095, 21.86], [5.95, 5.056, 23.811], [4.011, 3.78, 18.152], [7.543, 0.262, 19.767], [7.813, 5.149, 19.738], [7.71, 1.102, 23.452], [7.707, -0.155, 21.87], [6.37, 5.346, 12.558], [2.456, 10.306, 23.824], [9.546, 2.609, 18.408], [7.704, 7.819, 22.053], [5.964, 9.384, 20.247], [2.489, 9.082, 20.143], [0.466, 5.097, 15.357], [2.654, 7.912, 18.442], [4.251, -0.008, 19.639], [0.73, 5.089, 19.801], [2.392, 2.428, 18.148], [4.195, 5.096, 21.86], [10.729, 8.59, 16.348], [9.46, 3.684, 22.345], [9.454, 5.058, 23.812], [2.429, 1.085, 19.785], [5.975, 4.27, 20.068], [9.462, 10.306, 23.822], [5.957, 10.306, 23.825], [5.954, 8.936, 22.352], [4.056, 4.996, 19.707], [4.204, -0.156, 21.868], [4.052, 1.178, 17.792], [0.709, 2.569, 22.063], [4.2, 6.347, 23.446], [2.457, 3.686, 22.349], [0.636, 0.005, 19.714], [0.709, -0.154, 21.864], [0.703, 7.82, 22.056], [5.961, 2.249, 23.871], [2.449, 7.499, 23.875], [9.496, 3.83, 20.232], [1.246, 8.513, 14.472], [8.397, 4.377, 18.009], [4.208, 1.099, 23.452], [1.872, 7.331, 16.675], [9.199, 9.54, 15.484], [4.392, 6.431, 18.185], [2.46, 2.248, 23.879], [5.955, 7.496, 23.874], [5.89, 6.887, 15.781], [6.058, 1.312, 16.212], [7.702, 6.349, 23.441], [0.578, 1.282, 18.088], [7.7, 5.095, 21.856], [8.767, 7.923, 18.733], [9.455, 8.937, 22.348], [0.709, 1.098, 23.452], [7.885, 9.649, 18.078], [9.6, 2.912, 16.131], [0.779, 3.041, 14.982], [7.711, 2.57, 22.058], [9.45, 7.499, 23.872], [9.713, 6.359, 19.606], [2.462, 3.821, 20.231], [2.453, 8.937, 22.349], [4.202, 7.82, 22.062], [6.09, 4.277, 16.671], [2.348, 6.316, 19.634], [2.454, 5.057, 23.822], [9.458, 2.249, 23.878], [9.341, 9.14, 20.249], [0.703, 6.351, 23.445], [1.924, 10.233, 14.531], [5.81, 1.359, 19.652], [7.801, 0.295, 16.362], [9.222, 7.212, 16.746], [3.907, 3.789, 12.696], [1.944, 6.316, 14.816], [9.101, 5.38, 12.382], [0.556, 8.883, 18.319], [9.153, 4.972, 16.244], [7.78, 1.692, 18.061], [7.965, 5.611, 14.757], [4.827, 10.298, 16.259], [7.183, 6.858, 19.066], [3.682, -0.129, 14.517], [7.768, 7.93, 14.983], [4.996, 5.642, 16.584], [9.438, 1.177, 19.968], [5.742, 2.439, 17.829], [0.77, 3.915, 18.212], [3.59, 5.326, 15.586], [1.632, 10.248, 16.262], [2.209, 2.595, 16.147], [4.106, 9.188, 17.969]]}, "run_times": ["melt and quench of 2 cells with the learned potential PET-MAD, 64 runs (167 atoms): 2,486 to 5,265 s each on 4 vCPUs (AMD EPYC, Intel Xeon).", "r²SCAN relaxation, 127 runs (167 atoms): 100 to 968 s each on 16 vCPUs (AMD EPYC, Intel Xeon).", "HSE06 single point, 4 runs (167 atoms): 435 to 449 s each on 16 vCPUs (AMD EPYC)."]}